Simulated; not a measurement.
{"formula": "At2Cl", "space_group": "C2", "property": "spin–orbit splittings at the band edges", "method": {"name": "r²SCAN with spin–orbit coupling", "program": "dft", "known_error": "In our tests on 11 semiconductors with no atom heavier than tellurium, r²SCAN's split-off energies were typically 5% under the measured ones (in Carrier and Wei, arXiv:cond-mat/0403409), while its gaps are usually too narrow, and its spin splittings have had only one test against measurement (Sakano et al., arXiv:1205.3005)."}, "notes": ["The bands, and so the gap, were made self-consistent with spin–orbit coupling, with no atom moved.", "Coordinates of k are in the reciprocal axes of the conventional cell.", "The remaining notes are on the crystal's structure and ground state.", "Nearly all the compounds of At from which the hull is built are copies of like elements' compounds, so a missing competing phase is likelier than usual.", "Spin–orbit coupling, left out unless a result names it, is strong in At. In our r²SCAN tests it raised four astatides' formation energies by 0.2 eV per At atom, lowered KAtF₄'s by as much, and narrowed the astatides' gaps by up to 0.9 eV.", "The gap in r²SCAN+rVV10 is typically 20 to 30% too narrow, by our tests.", "With spin–orbit coupling a gap in r²SCAN+rVV10 is usually too narrow, so it needn't be nearer the real one than the gap without."], "caution": "The crystal's structure or ground state is in some doubt; see the notes after the results.", "values": {"r²SCAN_gap_without_the_coupling_eV": 1.45, "r²SCAN_gap_with_the_coupling_eV": 0.66, "valence_top_at": "near k = (0, 0.58, 0.5)", "conduction_bottom_at": "near k = (0.78, 0, −0.03)", "valence_spin_splitting_meV": 88, "conduction_spin_splitting_meV": 210}, "structure": {"cell": {"a": 7.159, "b": 5.36, "c": 12.743, "beta": 102.45}, "sites": [["At", "2a", 0, 0, 0], ["At", "2b", 0, 0.2784, 0.5], ["At", "4c", 0.0739, 0.6235, 0.1796], ["Cl", "4c", 0.1604, 0.2552, 0.3324]], "relaxed_in": "r²SCAN+rVV10", "starting_structure": "a guess, made by putting other elements into another crystal's structure, with its cell estimated from like compounds, by learned potentials and a fit to DFT's volumes"}, "ground_state": {"method": "r²SCAN+rVV10", "program": "dft", "energy_above_hull_meV_per_atom": 16, "magnetic_order": "none"}, "notes_on_the_results": {"notes": ["Without the coupling, neither edge is a threefold level that lies clear of the other bands, so no split-off energy is given.", "Spins at the valence edge: the band's two branches lie 88 meV apart, with their spins along [0 1 0]. The edge is a valley away from the k-points at which time reversal makes them meet, so it has no Rashba coefficient. Of such points the band comes nearest to the edge at Γ, 88 meV lower, near which its branches part by 2αk, with α of 0.27 eV Å along [1 0 −3], 0.22 along [0 1 0], and 0.17 at right angles to both.", "Spins at the conduction edge: the band's two branches lie 210 meV apart, with their spins along [2 0 −1]. The edge is a valley away from the k-points at which time reversal makes them meet, so it has no Rashba coefficient. Of such points the band comes nearest to the edge at the zone-boundary point k = (1, 0, 0), 61 meV higher, near which its branches part by 2αk, with α of 0.68 eV Å roughly along [2 0 1], 0.18 roughly along [2 0 −1], and 0.07 at right angles to both.", "The remaining notes are on the crystal's structure and ground state.", "The crystal's relaxation moved far from the starting structure."]}, "run_times": {"this_property": ["r²SCAN single point, 2 runs (6 atoms): 13 s (48 k-points) and 40 s (192 k-points) on 4 vCPUs (Intel Xeon).", "r²SCAN single point with band energies, 3 runs (6 atoms, 48 k-points): from 25 s (bands at 30 k-points) to 72 s (bands at 104 k-points) on 4 vCPUs (Intel Xeon), summing to 2.2 min.", "r²SCAN+SOC single point with band energies (6 atoms, 48 k-points, with a search for the band edges): 4.6 min on 16 vCPUs (AMD EPYC).", "Together these used 86 vCPU-minutes."]}}